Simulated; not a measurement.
{"property": "capture of carriers at a defect's level", "host": "bixbyite Sc₂O₃", "formula": "Sc2O3", "space_group": "Ia-3", "defect": "F on a site of O", "symbol": "F_O", "level": "(+1/0)", "series": ["Capture at the levels of F_O in bixbyite Sc₂O₃", "Capture at the (+1/0) level of F_O in bixbyite Sc₂O₃, alone and with a neighbouring defect", "Capture at the (+1/0) level of defects on a site of O in bixbyite Sc₂O₃", "Capture at the (+1/0) level of F on an anion's site, in several hosts"], "method": "Every value is calculated by DFT, and not measured, in our plane-wave PAW DFT code. Each is under its method's name: the screened hybrid HSE06; DD-r²SCAN, which is r²SCAN with a share of 1/ε∞ = 0.235 of unscreened exact exchange; the middle-range hybrid HISS; or plain r²SCAN, whose gap is too narrow. The cell has 160 sites, on r²SCAN's lattice, with one mean-value k-point and smooth cutoffs centred on 510 eV (HSE06 and HISS) and 570 eV (DD-r²SCAN and r²SCAN). Each charge's start came from a search of many sites, shapes and spins in r²SCAN and HSE06, on an earlier build. HSE06 relaxed those starts. To find two states that a downhill path joins, one charge's structure is then given the other charge and relaxed. Each method relaxed both states at those spins, and followed each along the line through the minima, with closed shells kept unpolarised. Lower electronic states were searched for at both minima's structures, and not at the other points. The points take a looser SCF tolerance than the default, which moved a test's energy by under 0.2 meV. Where the carrier leaves its orbital on the defect, the difference of the two curves is extended as a straight line. Levels have Kumagai and Oba's correction (Phys. Rev. B 89, 195205), and count from that method's own band edges. The ions beyond the cell are added, as a second vibration that a point charge displaces, to the relaxation energies, Huang–Rhys factors, light, barriers and cross-sections. Cross-sections follow Alkauskas, Yan and Van de Walle (Phys. Rev. B 90, 075202), on each method's anharmonic curves. All take HSE06's electron–phonon coupling with the bands within 26 meV of the edge, uncorrected for the cell's charge, and a point charge's Sommerfeld factor at HSE06's harmonic mean mass. That analysis is by our own code. There is no spin–orbit coupling, dispersion term, vibrational entropy or narrowing of the gap by vibrations.", "lab_check": {"result": "This kind missed most of the marks that were set before it was compared with measurements. Only its levels passed. The figures are HSE06's, mostly for Si, Ge and GaN, and no gate oxide or silicon nitride was checked.", "levels": "Passed in HSE06 and DD-r²SCAN, and missed in the other two. 55 of 57 were found, and missed by 0.13 eV on average (10% of the gap), and by up to 0.67. DD-r²SCAN's missed by 0.13, HISS's by 0.18 and r²SCAN's by 0.28. Differences within a host missed by 0.14 eV, which is 90% of their mean size, though those over 0.2 eV had the right sign in 93% of pairs. The only three in oxides (Ga₂O₃ and ZnO) were all about 0.4 eV too shallow (34 to 71% of their depth). HSE06's gaps of GaN and AlN are 8% too narrow, and the other hybrids' 5 to 16% too wide. Oxides' gaps may be further off.", "relaxation_energies": "Missed. 20 were too large by 0.17 eV on average (53% of the measured mean), as an offset and not a factor, and the other hybrids' were larger still. In GaN about 0.07 eV of that comes from how the measured ones are defined. Changes within a host were good to 28%, and those over 0.1 eV had the right sign in 96% of pairs. Ten phonon energies were 37% too low, largely as they leave out the ions beyond the cell.", "light": "Missed. All 16 energies were too low, by 0.45 eV on average (17%; DD-r²SCAN's missed by 12% and HISS's by 11%) and by up to 1.3 in ZnO, though changes over 0.2 eV within a host all had the right sign. Ten widths in GaN were within 11% on average, but their order was unreliable.", "cross_sections": "Missed badly. 30 of 44 got a value. The 16 that release under three times their relaxation energy were off by a median factor of 10, and by up to 10⁵. The other 14 were off by a median factor of about 6,000, and by up to 10¹⁰ or more, nearly all too low, as were all 7 at attractive centres.", "barriers": "Missed. The cross-sections' own had a value for only 11, which missed by 0.02 eV on average, or as much as their size. Of the 16 classical barriers on the curves, 8 were under 0.1 eV, and the rest were 0.12 to 2.3 eV. So a high barrier or a small cross-section here doesn't show that the real capture is slow."}, "known_error": "A random sample, of 69 levels of 25 defects, was repeated in HSE06 in a cell about twice as large, at one k-point. In gaps over 2 eV the levels moved by 0.3% of the gap on average, the relaxation energies by 1.5% of their mean and the barriers by 5% of theirs. In narrower gaps those were 1.3%, 7% and 27%, the last mostly in a few cases. Cross-sections typically moved under twofold, but at worst by over 10⁵ (in Ge). By the later, fuller set of those repeats, about one in nine distances between the minima, and one in seven Huang–Rhys factors, moved by 10% or more. Searching 26 crossings in all coordinates changed their barriers by about 20% of their mean, and lowered 5 by over 0.1 eV. In a small cell, VASP's HSE06 repeated 172 sums of the two relaxation energies to 0.3% of their mean in the wider gaps, and to 0.5% in the narrower. In one more it ended in another electronic state, and was 55% higher. A barrier that rests on an extended curve is rough. Searching 61 defects again, with three times the random moves, found a lower state at 7 of their 183 stable charges (4%).", "definitions": "Q is the mass-weighted distance along the straight line from the higher charge's minimum (x = 0) to the lower's (x = 1). A charge's relaxation energy is its energy at the other's structure above its own minimum. Its phonon energy is from the cell's curvature along Q about that minimum, and its Huang–Rhys factor counts the phonons in its relaxation. A barrier on the curves is the least classical energy at which the two states meet, with the carrier at its band's edge. Tunnelling or a crossing off the line can make a real activation energy far lower, and a repulsive centre's field adds to it. Marcus's is (released − λ)²/4λ, for the mean relaxation energy λ, where the two are within twofold. A capture is inverted if it releases more than the final charge's relaxation energy. Light's energies are vertical ones, between the level and that band's edge. They're given where they lie in the gap and both charges keep the carrier on the defect, and don't show that it glows. A width is at half height, for a Gaussian. It takes one vibration along the line for all those in the cell, and so is narrower than they would give wherever soft and stiff ones both take part. A cross-section is for direct capture by many phonons alone, into one final structure, and is the coefficient over √(3kT/m), with the density-of-states mass. It leaves out capture through excited or hydrogen-like states, other vibrations, Auger capture and light, so a real one can be far larger. The carrier is taken to be in its band, though many oxides trap holes by themselves. A host's atom between the sites, with an empty site beside it, has sometimes just swung aside by about 1 Å, with its bonds whole. A small v is a vacancy.", "band_gap_eV": {"HSE06": 5.71, "DD-r²SCAN": 6.71, "HISS": 6.65, "r²SCAN": 4.44}, "level_above_valence_band_eV": {"HSE06": 5.28, "DD-r²SCAN": 5.86, "HISS": 6.03, "r²SCAN": 4.42}, "distance_between_the_minima_u½Å": {"HSE06": 2.19, "DD-r²SCAN": 2.25, "HISS": 2.27, "r²SCAN": 2.02}, "longest_move_of_an_atom_Å": {"HSE06": 0.19, "DD-r²SCAN": 0.21, "HISS": 0.21, "r²SCAN": 0.17}, "part_of_each_relaxation_energy_from_ions_beyond_the_cell_eV": 0.29, "states": [{"charge": 1, "net_spin_μB": 0, "structure_in_HSE06": "One F lies on a 4-fold site of O, with 4 Sc at 2.18 to 2.31 Å and 5 O at 2.68 to 2.75 Å.", "relaxation_energy_eV": {"HSE06": 1.33, "DD-r²SCAN": 1.41, "HISS": 1.45, "r²SCAN": 1.18}, "phonon_energy_meV": {"HSE06": 44, "DD-r²SCAN": 44, "HISS": 44, "r²SCAN": 43}, "Huang_Rhys_factor": {"HSE06": 27.0, "DD-r²SCAN": 29.0, "HISS": 30.0, "r²SCAN": 24.0}}, {"charge": 0, "net_spin_μB": 1, "structure_in_HSE06": "One F lies on a 4-fold site of O, with 4 Sc at 2.15 to 2.52 Å and 5 O at 2.67 to 2.77 Å.", "relaxation_is_a_rough_one_from_an_extended_curve_in": "HSE06, DD-r²SCAN, HISS and r²SCAN", "relaxation_energy_eV": {"HSE06": 1.17, "DD-r²SCAN": 1.16, "HISS": 1.2, "r²SCAN": 1.06}, "phonon_energy_meV": {"HSE06": 41, "DD-r²SCAN": 42, "HISS": 42, "r²SCAN": 38}, "Huang_Rhys_factor": {"HSE06": 25.0, "DD-r²SCAN": 24.0, "HISS": 25.0, "r²SCAN": 24.0}}], "electron_capture": {"reaction": "F_O(+1) + e⁻ → F_O(0)", "centre": "attractive", "energy_released_eV": {"HSE06": 0.43, "DD-r²SCAN": 0.86, "HISS": 0.62, "r²SCAN": 0.02}, "barrier_rests_on_an_extended_curve_in": "HSE06, DD-r²SCAN, HISS and r²SCAN", "barrier_on_the_curves_eV": {"DD-r²SCAN": 0.03, "HISS": 0.08}, "Marcus's_barrier_eV": {"HSE06": 0.14, "DD-r²SCAN": 0.04, "HISS": 0.09, "r²SCAN": 0.27}, "absorbed_light_that_frees_the_carrier_eV": {"HSE06": 1.76, "DD-r²SCAN": 2.27, "HISS": 2.08, "r²SCAN": 1.2}, "doubts_on_the_cross_section": "An attractive centre often captures much faster through its hydrogen-like states.", "direct_multiphonon_cross_section_at_300_K_cm²": {"HSE06": 2.3e-16, "DD-r²SCAN": 1.1e-14, "HISS": 1.3e-15, "r²SCAN": 7.9e-19}, "its_range_among_the_hybrids_in_decades": 1.7, "in_HSE06": {"coupling_eV_per_u½Å": 0.014, "coupling_taken_at": "F_O(0)", "Sommerfeld_factor_at_300_K": 11.0, "coefficient_at_300_K_cm³_per_s": 2.6e-09, "cross_section_cm²": {"150 K": 1.2e-16, "450 K": 3.7e-16}, "its_activation_energy_near_300_K_eV": 0.03}}, "hole_capture": {"reaction": "F_O(0) + h⁺ → F_O(+1)", "centre": "neutral", "energy_released_eV": {"HSE06": 5.28, "DD-r²SCAN": 5.86, "HISS": 6.03, "r²SCAN": 4.42}, "barrier_on_the_curves_eV": {"HSE06": "over 2.5", "DD-r²SCAN": "over 2.5", "HISS": "over 2.5"}, "Marcus's_barrier_eV": {"HSE06": "over 2.5", "DD-r²SCAN": "over 2.5", "HISS": "over 2.5", "r²SCAN": 2.43}, "emitted_light_eV": {"HSE06": 3.95, "DD-r²SCAN": 4.44, "HISS": 4.57, "r²SCAN": 3.24}, "its_width_at_0_K_eV": {"HSE06": 0.63, "DD-r²SCAN": 0.64, "HISS": 0.65, "r²SCAN": 0.61}, "doubts_on_the_cross_section": "In HSE06 the capture releases over three times its relaxation energy, where one vibration gives far too little, and other routes usually take over.", "direct_multiphonon_cross_section_at_300_K_cm²": {"HSE06": "under 1e-24", "DD-r²SCAN": "under 1e-24", "HISS": "under 1e-24", "r²SCAN": "under 1e-24"}, "in_HSE06": {"coupling_eV_per_u½Å": 0.011, "coupling_taken_at": "F_O(0)", "Sommerfeld_factor_at_300_K": 1.0}}, "agreement_between_methods": {"the_level_lies": {"in the gap's upper half": "HSE06, DD-r²SCAN, HISS and r²SCAN"}, "the_lower_barrier_on_the_curves_is": {"the electron's": "HSE06, DD-r²SCAN, HISS and r²SCAN"}, "the_electron's_capture_is": {"not inverted": "HSE06, DD-r²SCAN, HISS and r²SCAN"}, "the_hole's_capture_is": {"inverted": "HSE06, DD-r²SCAN, HISS and r²SCAN"}, "range_of_λ_among_the_hybrids_as_percent_of_its_mean": 6}, "atoms_in_HSE06": {"orbital_that_takes_the_carrier": "By Löwdin's projections at x = 0.5 and one k-point, which can make like atoms differ, it has 32% on Sc3 (mostly d), 16% on Sc9 (mostly d), 15% on Sc7 (mostly d) and 12% on Sc8 (mostly d), and 10% on the half of the atoms that is furthest from the defect.", "bonds_and_near_distances_that_change_most_Å_from_+1_to_0": ["Sc3–Sc9 3.64 → 3.38", "Sc3–F1 2.257 → 2.517", "Sc3–Sc7 3.69 → 3.43", "Sc9–O8 2.116 → 2.232", "Sc7–O9 2.109 → 2.216", "O7–Sc6 2.137 → 2.044", "Sc3–O3 2.124 → 2.216", "Sc5–O6 2.124 → 2.052"], "columns": "atom | place at x = 0, in Å from the defect's middle | move to x = 1, in Å | moments at x = 0 and 1, in μB | Bader charges likewise", "nearest_atoms": ["F1 | 0.00 0.00 0.00 | 0.04 0.03 0.06 | 0.00 0.01 | -0.85 -0.85", "Sc1 | -1.09 1.62 0.96 | 0.01 0.00 0.00 | 0.00 0.00 | 2.14 2.14", "Sc2 | 1.52 -1.36 0.94 | -0.01 0.00 -0.03 | 0.00 0.00 | 2.15 2.16", "Sc3 | -0.70 -1.36 -1.66 | -0.10 -0.14 -0.10 | 0.00 0.30 | 2.15 1.85", "Sc4 | 1.49 1.24 -1.26 | -0.03 -0.03 0.00 | 0.00 0.00 | 2.14 2.15", "O1 | 0.13 2.63 -0.49 | 0.00 0.01 0.00 | 0.00 0.00 | -1.43 -1.44", "O2 | 0.49 -2.62 -0.41 | -0.01 -0.01 -0.02 | 0.00 0.00 | -1.43 -1.44", "O3 | 0.47 0.09 -2.67 | -0.01 -0.02 -0.01 | 0.00 0.00 | -1.44 -1.44", "O4 | 2.68 -0.32 -0.49 | 0.01 -0.01 -0.01 | 0.00 0.00 | -1.43 -1.43", "O5 | -2.07 0.04 1.81 | -0.01 0.01 0.02 | 0.00 0.00 | -1.43 -1.43", "Sc5 | -3.49 -1.27 0.89 | -0.01 0.00 0.02 | 0.00 0.01 | 2.16 2.15", "O7 | 0.03 -2.58 -3.10 | 0.14 -0.03 -0.10 | 0.00 0.03 | -1.42 -1.45", "Sc6 | 1.45 -1.27 -4.03 | 0.02 0.01 0.01 | 0.00 0.01 | 2.15 2.15", "Sc7 | -3.49 -3.73 -1.21 | 0.08 0.06 -0.04 | 0.00 0.15 | 2.15 2.08", "Sc8 | -3.50 -1.27 -4.03 | 0.04 -0.04 0.04 | 0.00 0.09 | 2.15 2.12", "Sc9 | -1.04 -4.10 -4.03 | -0.06 0.05 0.09 | 0.00 0.17 | 2.14 2.07", "O8 | 0.49 -4.80 -5.32 | 0.01 0.00 0.00 | 0.00 0.00 | -1.43 -1.43", "O9 | -4.78 -5.24 -0.49 | 0.00 0.00 0.00 | 0.00 0.00 | -1.43 -1.43"]}, "curves_in_HSE06": {"columns": "x | Q in u½Å | the cell's energy in eV above its own minimum, of F_O(+1) | of F_O(0). Brackets mark a point that the curve leaves out, as one charge's electrons are changing their state there or before it, and a dash one that wasn't obtained.", "points": ["-1.46 | -3.20 | 2.624 | (2.980)", "-1.10 | -2.40 | 1.417 | (1.798)", "-0.73 | -1.60 | 0.611 | (1.015)", "-0.36 | -0.79 | 0.145 | (0.567)", "0.00 | 0.00 | 0.000 | (0.431)", "0.25 | 0.55 | 0.067 | (0.433)", "0.50 | 1.09 | 0.266 | 0.217", "0.75 | 1.64 | 0.593 | 0.057", "1.40 | 3.05 | 2.028 | 0.155", "1.77 | 3.88 | 3.263 | 0.612", "2.16 | 4.72 | 4.815 | 1.409", "2.56 | 5.59 | 6.733 | 2.608"]}, "host_crystal": {"primitive_cell_Å": ["4.9169 4.9169 4.9169", "4.9169 -4.9169 -4.9169", "-4.9169 4.9169 -4.9169"], "supercell_matrix": [[1, 2, 1], [-2, -1, -1], [-1, 0, 1]], "nearest_image_Å": 13.9, "means_over_directions_in_r²SCAN": {"optical_permittivity": 4.26, "static_permittivity": 15.6, "mean_longitudinal_optical_phonon_meV": 87}, "masses_of_one_band_and_valley_in_HSE06": {"electron": {"density_of_states": 1.1, "harmonic_mean": 1.1}, "hole": {"density_of_states": 6.8, "harmonic_mean": 1.6}}}, "run_times": ["HSE06 relaxation and search for lower electronic states in our DFT code, 3 runs (160 atoms): 25 to 27 s each on one H100.", "HSE06 in our DFT code: both charges' relaxations, the points of both curves, and the searches for lower electronic states (160 atoms): 204 s on one H100.", "HSE06 relaxation of the perfect supercell, and band edges in the primitive cell, in our DFT code (160 atoms): 14 s on one H100.", "HSE06 electron–phonon couplings with the band edges in our DFT code (160 atoms): 108 s on one H100.", "DD-r²SCAN in our DFT code: both charges' relaxations, the points of both curves, and the searches for lower electronic states (160 atoms): 312 s on one H100.", "DD-r²SCAN relaxation of the perfect supercell, and band edges in the primitive cell, in our DFT code (160 atoms): 20 s on one H100.", "HISS in our DFT code: both charges' relaxations, the points of both curves, and the searches for lower electronic states (160 atoms): 240 s on one H100.", "HISS relaxation of the perfect supercell, and band edges in the primitive cell, in our DFT code (160 atoms): 27 s on one H100.", "r²SCAN in our DFT code: both charges' relaxations, the points of both curves, and the searches for lower electronic states (160 atoms): 1,132 s on 32 vCPUs (AMD EPYC 9755).", "r²SCAN relaxation of the perfect supercell, and band edges in the primitive cell, in our DFT code (160 atoms): 30 s on 32 vCPUs (Intel Xeon 6975P-C)."]}